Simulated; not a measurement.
{"formula": "Cu7Ag", "space_group": "Fm-3m", "property": "optical response and colour of a metal", "method": {"name": "r²SCAN", "program": "dft", "known_error": "In our tests on 21 metals, its reflectance near 633 nm missed the measured one by 4 percentage points in the median, but by 19 to 28 in copper, TiN and AuAl₂, and in an earlier test by 38 in VN."}, "notes": ["The spectrum is that of independent particles, without local fields or spin–orbit coupling. The free electrons' damping isn't calculated, but taken as 0.1 eV. The transitions between bands are smeared by 0.1 eV, and their lifetimes, which would smooth peaks and dips, are left out.", "A reflectance is a flat surface's at normal incidence, and the colour is that of its mirror reflection in daylight. They and ε are means over polarisations. The film is free-standing and has that mean ε, and the sunlight is AM1.5G. The sphere is far smaller than the wavelength, and a value for a range is a mean over photon energy.", "r²SCAN puts the filled d bands of Cu too high, so any transitions from them begin too low, in a true metal by some tenths of an eV.", "The lowest plasmon is taken as the first energy at which ε₁ rises through zero with an ε₂ under 2, or under 5 if that zero is sharp. The strongest peak of energy loss can lie far higher. Over 8 eV ε₁ often grazes zero, so the plasmon can be many eV wide, and another zero could have counted. Its energy hasn't been tested against measurement."], "structure": {"cell": {"a": 7.315}, "sites": [["Cu", "4a", 0, 0, 0], ["Cu", "24d", 0, 0.25, 0.25], ["Ag", "4b", 0.5, 0.5, 0.5]], "relaxed_in": "r²SCAN", "starting_structure": "an ordered model of a disordered alloy, made by putting other elements into a structure from the Materials Project or the Crystallography Open Database and relaxing it with the learned potential PET-OMat"}, "values": {"unscreened_plasma_energy_of_free_electrons_eV": 8.69, "lowest_plasmon_eV": 9.52, "interband_onset_eV": null, "reflectance_percent": {"450 nm": 56, "550 nm": 66, "633 nm": 72, "650 nm": 74}, "permittivity_at_633_nm": {"ε1": -10, "ε2": 7.5}, "interband_ε2": {"0.5 eV": 7.3, "0.75 eV": 2.1, "1 eV": 0.77, "1.25 eV": 0.35, "1.5 eV": 0.24, "2 eV": 6.9, "3 eV": 6.4, "5 eV": 6.4}, "plasmonic_quality_−ε1/ε2_at_633_nm": 1.3, "colour_CIELAB": {"L*": 85, "a*": 1, "b*": 9, "C*": 9}, "sunlight_absorbed_by_an_opaque_piece_percent": 19, "daylight_through_a_10_nm_film_percent": 41, "absorption_of_a_small_sphere_in_water_um2_per_um3": {"400 to 700 nm": 29, "700 to 1350 nm": 1.0}, "mean_interband_ε2_from_800_to_2500_nm": 1.5}, "ground_state": {"method": "r²SCAN", "program": "dft", "energy_above_hull_meV_per_atom": 71, "magnetic_order": "none"}, "notes_on_the_results": {"notes": ["The DFT code found the electrons' ground state again for the spectrum, with its own PAW datasets, at the structure that an earlier build had relaxed. The spectrum's ε₁ includes, at each photon energy, the part from the empty bands above those that are summed, and from the atoms' cores where their datasets allow that.", "The mean ε₁ first rises through zero at 4.40 eV, but with an ε₂ of 6.6 that is too damped to count as a plasmon. The lowest zero that is sharp, or has little loss, is the plasmon at 9.52 eV.", "Up to 8 eV, the mean ε₂ of the transitions between bands has local peaks of 7.5 at 2.2 eV and 7.4 at 4.7 eV. It is already over 1 at 0.3 eV, the lowest energy that is looked at, so no onset is given. But it falls under 1 higher up. Counting only energies below 5 eV, it stays there longest from 0.93 eV, and that stretch ends at 1.65 eV. A clear window, in which it stays under 1 just above the plasmon, is looked for only where the plasmon lies under 5 eV.", "Between 0.5 and 5 eV, a small sphere of it in water absorbs with its most prominent peak at 3.88 eV, where its cross-section for each volume is 69 μm² per μm³ and ε is −1.6 + 5.4i. The sphere's plasmon needs ε₁ near −3.5 and a small ε₂.", "The remaining notes are on the crystal's structure and ground state.", "Another structure of this formula, one from OQMD in space group Pmmm, lies 20 meV per atom below the crystal."]}, "run_times": {"this_property": ["r²SCAN single point with independent-particle optics (8 atoms, 9×9×9 k-mesh, 34 empty bands, k·p interpolation between the k-points): 15 s on 16 vCPUs (Intel Xeon)."]}}